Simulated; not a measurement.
{"formula": "PdPtAu6", "space_group": "P4/mmm", "property": "Bader charges", "method": {"name": "r²SCAN, with Bader's analysis of the density", "program": "our DFT code", "known_error": "In our tests on over 100 crystals, our DFT code's and VASP's mean charges of an element differed by 0.01 e in the median, and by about 0.3 e at most, in perchlorates, where our DFT code's match a calculation with all the electrons."}, "notes": ["Sites are numbered by element in the order of the structure's list, and are given only where an element's atoms differ by 0.05 e or more.", "A Bader charge is not an oxidation state: in a salt it's usually smaller, and in an alloy it also counts how the atoms share the space.", "Our own script averages the atoms' charges, and gives any maximum of the density on a bond between two like atoms of a non-metal or metalloid to those atoms.", "Electrons between the atoms, as in an electride, count as an atom's unless the density has a maximum there.", "The values leave out spin–orbit coupling."], "values": {"mean_charges_e": {"Pd": 0.08, "Pt": -0.11, "Au": 0.01}, "charges_of_unlike_sites_e": {"Au1": -0.02, "Au2": 0.04, "Au3": 0.0}, "mean_basin_volumes_Å3": {"Pd": 15.3, "Pt": 17.3, "Au": 17.0}}, "structure": {"cell": {"a": 4.073, "c": 8.131}, "sites": [["Pd", "1a", 0, 0, 0], ["Pt", "1b", 0, 0, 0.5], ["Au", "1c", 0.5, 0.5, 0], ["Au", "1d", 0.5, 0.5, 0.5], ["Au", "4i", 0, 0.5, 0.2493]], "relaxed_in": "r²SCAN", "starting_structure": "a calculated one from the Alexandria database"}, "ground_state": {"method": "r²SCAN", "program": "our DFT code", "energy_above_hull_meV_per_atom": 23, "magnetic_order": "none"}, "run_times": {"this_property": ["Our DFT code, r²SCAN single point with Bader charges (8 atoms, 648 k-points): 21 s on 4 vCPUs (AMD EPYC)."]}}